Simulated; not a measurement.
{"material": "amorphous ZrO₂", "defect": "S in place of Zr", "method": "These results are calculated by density functional theory, in the hybrid HSE06 unless a key names another functional. The film is modelled by 6 periodic cells, with no surface, which were chosen from 12 for a low energy and a wide gap. First the learned potential PET-MAD-S 1.6 quenched them from the melt at about 70 K/ps, with springs to keep hot anions from pairing. r²SCAN then aged each by keeping whichever of over 100 local disturbances lowered it, and r²SCAN+rVV10 relaxed it to zero stress. Plain r²SCAN then relaxed its atoms once more. Each site is a random Zr atom of a cell. The film only relaxes about the defect, and isn't melted or annealed with it, so an impurity that was there during growth may be bonded otherwise. Our plane-wave PAW DFT code relaxed each charge at fixed volume and spin, first in r²SCAN (500 eV) from distorted starts and from the neighbouring charges' structures, and then in HSE06 (450 eV) from the best of those, at Γ. Spin–orbit coupling and zero-point motion are left out. Charged cells have Kumagai and Oba's correction, and vertical levels that of Gake et al., both in our own code, with the film's dielectric constants from perturbation theory in r²SCAN, at Γ in one to three of its cells.", "known_error": "In our tests, mostly on vacancies, H and main-group guests in oxides and nitrides, a site's thermodynamic level in HSE06 moved by 0.05 eV in VASP at the same structures (root mean square), by 0.2 in a cell four times as large, and by 0.2 with 60% more starts, which moved a mean of six sites by 0.1. Most hardly moved, and a few by 1 eV or more. Those starts moved HSE06's vertical levels by 0.4 eV, and formation energies in both HSE06 and r²SCAN by 0.2, apart from two sites in Si₃N₄. Where we compared them, HSE06's gaps of such cells lay from about 1.5 eV under measured ones (SiO₂ and AlN) to about 1 over (Nb₂O₅), so whether a level near an edge is in a real film's gap isn't settled.", "check_against_measurements": "In HSE06, eleven vertical levels in amorphous oxides were 0.9 eV from measured absorption, photoemission and detrapping energies (root mean square), which misses our bar of 0.6, though an absorption also has the attraction that these leave out. The error in a change was 1.2 eV, against 2.1 for predicting none. HSE06's thermodynamic levels in two silicate glasses failed against redox potentials in melts: under 80% of pairs were in order, and changes were worse than predicting none. A melt compensates each charge and these cells don't, and the errors follow the defect's charge, by about 1 eV for each unit.", "definitions": "A level is the Fermi level at which two relaxed charges are equal in energy, whatever barrier lies between them. A vertical level keeps the atoms of its first charge, and has no attraction between electron and hole. Each method's edges are its own highest filled and lowest empty levels of the same cell with nothing added. They can be tail states, and they and the film's own traps can lie on the miscoordinated atoms that a fast quench leaves. U is the level at which a charge gains an electron less that at which it loses one. It is given only at sites where every carrier is on or beside the defect, and the spin on the S changes in both steps with no bond between anions made or broken, so its mean needn't be the difference of the mean levels. A carrier counts as spread if under about half of it lies in a sphere of 15 atoms' volume. So small a cell can't hold a shallow, hydrogen-like state. A state with no unpaired electron is spin-restricted. Each method has its own state of each charge, which is the lowest that it found, except that one with a spread carrier has to be 0.7 eV lower to count, and one with a carrier trapped elsewhere 0.5 eV. Charges that weren't tried can be lower, as the film itself can trap further carriers. A bond is any contact within 0.45 Å of the covalent radii's sum that no third atom bridges at over 80°. Formation energies have the Fermi level at the method's own valence edge, and exchange atoms with orthorhombic S₈ and ω-Zr. They leave out what the glass itself gained, where undoing the defect shows a gain. If the S held all the change, its formal valence would be the charge plus 4. An atom's spin or share is that in its Voronoi cell.", "charges_tried": ["+2", "+1", "0", "−1"], "site": "4 of 6", "place_angstrom": [10.85, 6.29, 5.84], "bonds_of_the_Zr_that_was_there_in_r2scan": "O at 2.05, O at 2.09, O at 2.10, O at 2.19, O at 2.28, O at 2.35, O at 2.39 Å", "the_host_cells_atoms_by_number_of_bonds_in_r2scan": {"O": {"2": 1, "3": 39, "4": 31, "5": 1}, "Zr": {"5": 1, "6": 10, "7": 18, "8": 6, "9": 1}}, "structure_before_relaxing_made_from_the_r2scan_host": {"lattice_angstrom": [[11.041, -0.107, 0.122], [-0.105, 10.782, 0.028], [0.122, 0.026, 10.953]], "positions_angstrom": {"O1": [5.51, 8.08, 8.32], "O2": [8.86, 9.59, 6.84], "O3": [7.61, 2.28, 3.08], "O4": [1.16, 2.98, 8.62], "O5": [11.15, 0.5, 3.02], "O6": [10.38, 8.75, 3.16], "O7": [1.52, 3.02, 2.98], "O8": [6.47, 6.99, 5.69], "O9": [3.62, 4.67, 4.07], "O10": [1.68, 5.75, 6.64], "O11": [10.13, 2.62, 3.97], "O12": [0.01, 10.02, 5.31], "O13": [8.97, 2.96, 6.81], "O14": [3.44, 6.19, 1.74], "O15": [5.95, 10.81, 1.0], "O16": [10.96, 1.45, 0.61], "O17": [1.36, 7.7, 2.43], "O18": [6.65, 10.37, 7.87], "O19": [3.98, 9.47, 10.57], "O20": [6.3, 4.5, 7.44], "O21": [0.98, 7.93, 10.6], "O22": [0.72, 5.46, 1.34], "O23": [4.55, 5.43, 10.55], "O24": [4.47, 9.23, 6.11], "O25": [5.47, 8.26, 1.84], "O26": [9.02, 11.32, 9.09], "O27": [6.74, 1.75, 6.03], "O28": [7.2, 5.17, 1.77], "O29": [3.93, 6.95, 5.13], "O30": [5.68, 6.32, 3.46], "O31": [2.52, 0.99, 10.52], "O32": [7.64, -1.32, 10.39], "O33": [5.76, 2.84, 0.75], "O34": [9.82, 8.29, 8.94], "O35": [1.56, 7.88, 5.03], "O36": [2.75, 9.08, 8.3], "O37": [1.91, 10.08, 1.52], "O38": [4.08, 3.5, 6.29], "O39": [7.22, 4.72, 9.86], "O40": [0.88, 5.55, 4.19], "O41": [8.94, 8.22, 0.98], "O42": [7.56, 8.13, 3.37], "O43": [6.88, 9.59, 5.28], "O44": [6.84, 4.45, 4.73], "O45": [9.06, 0.79, 5.12], "O46": [0.67, 7.89, 7.31], "O47": [8.34, 10.53, 2.71], "O48": [5.5, -0.41, 3.36], "O49": [9.83, 6.15, 10.54], "O50": [5.21, 0.97, 9.47], "O51": [3.99, 3.34, 8.91], "O52": [4.86, 1.91, 4.15], "O53": [9.47, 3.35, 9.7], "O54": [9.57, 6.08, 2.7], "O55": [1.84, 5.56, 9.3], "O56": [7.26, 2.23, 8.6], "O57": [9.19, 7.46, 5.36], "O58": [6.47, 7.07, 10.67], "O59": [8.13, 1.59, 0.54], "O60": [2.18, 0.72, 4.27], "O61": [10.13, 5.5, 7.65], "O62": [3.83, 1.21, 1.72], "O63": [4.37, 0.84, 7.04], "O64": [9.39, 4.86, 4.84], "O65": [3.43, 8.74, 3.34], "O66": [2.5, 3.34, 0.59], "O67": [1.54, 2.87, 5.88], "O68": [10.7, 0.94, 7.19], "O69": [9.55, 3.51, 1.63], "O70": [7.68, 6.7, 8.24], "O71": [0.52, 10.59, 9.18], "O72": [4.08, 5.98, 7.49], "Zr73": [10.72, 9.62, 7.65], "Zr74": [2.8, 7.58, 6.77], "Zr75": [7.3, 9.25, 1.59], "Zr76": [3.0, 2.78, 4.47], "Zr77": [8.45, 4.33, 8.25], "Zr78": [0.15, 6.69, 9.0], "Zr79": [5.44, 2.51, 7.7], "Zr80": [7.26, 0.61, 10.04], "Zr81": [8.38, 7.53, 10.12], "Zr82": [1.66, 1.44, 1.62], "Zr83": [7.89, 3.7, 0.48], "Zr84": [10.78, 4.38, 3.03], "Zr85": [10.85, 1.71, 9.5], "Zr86": [5.32, 11.05, 5.41], "Zr87": [4.04, 9.83, 1.67], "Zr88": [5.87, 1.57, 2.38], "Zr89": [5.1, 5.24, 5.52], "Zr90": [5.41, 8.26, 4.19], "Zr91": [1.23, 9.45, 3.61], "Zr92": [1.96, 9.71, 10.28], "Zr93": [7.88, 6.15, 3.91], "Zr94": [2.4, 4.1, 7.58], "Zr95": [9.0, 9.47, 4.52], "Zr96": [2.4, 5.25, 0.23], "Zr97": [5.48, 6.19, 1.32], "Zr98": [2.59, 6.54, 3.58], "Zr99": [8.26, 3.01, 4.91], "Zr100": [0.26, 1.38, 5.06], "Zr101": [9.49, 1.45, 2.2], "Zr102": [7.15, 8.35, 7.05], "Zr103": [4.1, 2.28, 10.67], "Zr104": [10.69, 7.28, 1.55], "Zr105": [8.44, 0.9, 7.16], "Zr106": [4.62, 9.93, 8.41], "Zr107": [5.67, 6.0, 8.92], "S108": [10.85, 6.29, 5.84]}}, "gap_in_hse06_ev": 4.98, "gap_in_r2scan_ev": 3.82, "levels": [{"charges": "+2/+1", "above_valence_edge_in_hse06_ev": 3.95, "below_conduction_edge_in_hse06_ev": 1.03, "above_valence_edge_in_r2scan_ev": 2.75}, {"charges": "+1/0", "above_valence_edge_in_hse06_ev": 1.02, "below_conduction_edge_in_hse06_ev": 3.96, "above_valence_edge_in_r2scan_ev": 0.37}, {"charges": "0/−1", "above_valence_edge_in_hse06_ev": 3.4, "below_conduction_edge_in_hse06_ev": 1.58, "above_valence_edge_in_r2scan_ev": 2.5}, {"charges": "+2/0", "above_valence_edge_in_hse06_ev": 2.49, "below_conduction_edge_in_hse06_ev": 2.49, "above_valence_edge_in_r2scan_ev": 1.56}], "vertical_levels": [{"from_charge": "+1", "to_charge": "+2", "above_valence_edge_in_hse06_ev": 0.06, "below_conduction_edge_in_hse06_ev": 4.92}, {"from_charge": "+1", "to_charge": "0", "above_valence_edge_in_hse06_ev": 3.31, "below_conduction_edge_in_hse06_ev": 1.67}, {"from_charge": "−1", "to_charge": "0", "above_valence_edge_in_hse06_ev": 0.34, "below_conduction_edge_in_hse06_ev": 4.64}], "u_by_charge_in_hse06_ev": {"+1": -2.93, "0": 2.38}, "states_in_hse06": [{"charge": "+2", "unpaired_electrons": 0, "lowest_of_the_charges_tried_at_fermi_levels": "below 2.49 eV", "formation_energy_in_r2scan_ev": 5.68, "correction_included_in_hse06_ev": -0.06, "bonds_of_the_added_S": "O at 1.45, O at 1.45, O at 1.48, O at 1.51 Å", "unpaired_electrons_tried_in_either_method": [0], "starts": {"HSE06": 1, "r²SCAN": 13}, "largest_force_ev_per_angstrom": 0.017, "relaxed_positions_of_atoms_that_moved_over_0.15_angstrom": {"O1": [5.23, 8.11, 8.25], "O2": [8.9, 9.37, 6.73], "O3": [7.45, 2.24, 3.15], "O4": [1.23, 2.71, 8.55], "O5": [10.82, 0.58, 3.1], "O7": [1.42, 2.76, 2.96], "O8": [6.55, 7.07, 5.57], "O9": [4.18, 4.58, 4.07], "O10": [1.21, 5.66, 6.63], "O11": [9.99, 2.82, 4.04], "O12": [-0.18, 10.0, 5.15], "O13": [9.06, 2.83, 6.77], "O15": [6.03, 10.96, 1.0], "O16": [10.76, 1.27, 0.66], "O17": [1.2, 7.31, 3.17], "O18": [6.79, 10.37, 7.97], "O21": [0.97, 7.79, 10.88], "O23": [4.5, 5.6, 10.43], "O24": [4.73, 9.23, 6.02], "O26": [9.1, 11.53, 9.21], "O28": [7.24, 5.32, 1.69], "O30": [5.59, 6.44, 3.29], "O31": [2.14, 0.76, 10.49], "O32": [7.79, -1.13, 10.42], "O33": [5.12, 2.97, 0.92], "O34": [10.04, 8.02, 8.77], "O35": [1.79, 8.72, 5.86], "O36": [3.01, 9.71, 8.21], "O37": [1.8, 9.83, 1.75], "O40": [1.75, 4.88, 4.12], "O43": [6.93, 9.79, 5.17], "O44": [7.17, 4.63, 4.82], "O46": [1.52, 7.89, 8.32], "O47": [8.28, 10.62, 2.58], "O49": [9.66, 6.11, 10.64], "O50": [5.34, 1.14, 9.58], "O52": [4.66, 1.89, 4.11], "O53": [9.62, 3.52, 9.63], "O54": [9.62, 5.95, 2.99], "O55": [1.75, 5.26, 9.31], "O57": [10.58, 7.2, 6.15], "O58": [6.57, 7.16, 10.59], "O59": [7.97, 2.17, 0.56], "O60": [2.0, 0.55, 4.18], "O62": [3.63, 1.0, 1.64], "O63": [4.54, 0.84, 7.12], "O64": [10.32, 4.96, 5.36], "O65": [3.44, 8.56, 3.39], "O66": [2.28, 3.22, 0.53], "O68": [10.77, 0.62, 7.14], "O69": [9.85, 3.61, 1.69], "O70": [7.57, 7.03, 8.21], "O71": [0.43, 10.23, 9.01], "Zr73": [11.04, 9.2, 7.28], "Zr74": [3.26, 7.92, 7.0], "Zr76": [2.91, 3.03, 4.41], "Zr77": [8.39, 4.07, 8.23], "Zr78": [0.26, 6.64, 9.31], "Zr80": [7.4, 0.91, 10.18], "Zr81": [8.46, 7.77, 10.0], "Zr82": [1.42, 1.1, 1.73], "Zr83": [8.55, 4.25, 0.31], "Zr84": [11.1, 4.41, 3.22], "Zr85": [11.17, 1.28, 9.55], "Zr87": [3.92, 9.76, 1.74], "Zr88": [5.67, 1.7, 2.3], "Zr89": [5.19, 5.27, 5.68], "Zr91": [1.3, 9.28, 3.89], "Zr92": [1.96, 9.43, 10.0], "Zr93": [7.64, 6.12, 3.53], "Zr94": [2.37, 3.94, 7.65], "Zr95": [8.97, 9.73, 4.32], "Zr97": [5.47, 6.26, 1.14], "Zr98": [2.96, 6.37, 3.56], "Zr99": [8.13, 2.85, 4.95], "Zr101": [9.36, 1.69, 2.2], "Zr102": [6.99, 8.53, 6.94], "Zr103": [3.83, 2.11, 10.72], "Zr104": [10.69, 7.29, 1.83], "Zr105": [8.61, 0.75, 7.22], "Zr106": [4.82, 10.1, 8.71], "S108": [10.83, 5.8, 6.43]}}, {"charge": "+1", "unpaired_electrons": 1, "carriers": "on or beside the defect", "formation_energy_in_r2scan_ev": 8.44, "correction_included_in_hse06_ev": -0.11, "bonds_of_the_added_S": "O at 1.46, O at 1.53, O at 1.56, O at 1.96 Å", "atoms_with_most_spin": [{"atom": "S108", "spin": 0.38}, {"atom": "O61", "spin": 0.28, "from_the_added_atom_angstrom": 2.0, "bonds": "S at 1.96, Zr at 2.08, Zr at 2.12 Å"}, {"atom": "O40", "spin": 0.15, "from_the_added_atom_angstrom": 1.6, "bonds": "S at 1.56, Zr at 2.16, Zr at 2.50 Å"}], "unpaired_electrons_tried_in_either_method": [1], "starts": {"HSE06": 1, "r²SCAN": 21}, "largest_force_ev_per_angstrom": 0.035, "relaxed_positions_of_atoms_that_moved_over_0.15_angstrom": {"O1": [5.25, 8.08, 8.26], "O2": [8.92, 9.32, 6.66], "O4": [1.3, 2.72, 8.58], "O5": [11.03, 0.6, 3.09], "O8": [6.54, 6.97, 5.54], "O10": [1.38, 5.82, 6.9], "O12": [-0.16, 10.08, 5.14], "O13": [9.11, 2.82, 6.72], "O15": [6.05, 10.94, 1.03], "O16": [10.81, 1.33, 0.65], "O17": [1.21, 7.55, 3.08], "O18": [6.79, 10.34, 7.86], "O21": [1.06, 7.73, 10.82], "O22": [0.88, 5.52, 1.64], "O23": [4.52, 5.59, 10.46], "O24": [4.8, 9.18, 6.02], "O26": [9.12, 11.45, 9.2], "O30": [5.49, 6.35, 3.32], "O31": [2.22, 0.81, 10.49], "O32": [7.67, -1.16, 10.35], "O33": [5.21, 2.98, 0.89], "O34": [10.06, 8.06, 8.7], "O35": [1.81, 8.8, 5.83], "O36": [3.07, 9.71, 8.19], "O37": [1.86, 10.01, 1.8], "O40": [0.82, 5.54, 4.65], "O41": [9.04, 8.28, 0.87], "O43": [6.95, 9.7, 5.12], "O44": [6.61, 4.37, 4.61], "O46": [1.53, 7.96, 8.3], "O50": [5.39, 1.13, 9.57], "O53": [9.64, 3.43, 9.65], "O55": [1.78, 5.25, 9.38], "O56": [7.39, 2.22, 8.51], "O57": [10.69, 7.15, 6.03], "O58": [6.66, 7.08, 10.62], "O59": [8.0, 2.12, 0.58], "O61": [10.12, 5.37, 7.73], "O62": [3.7, 1.09, 1.65], "O63": [4.59, 0.83, 7.09], "O64": [9.06, 4.85, 4.61], "O65": [3.46, 8.59, 3.35], "O66": [2.34, 3.27, 0.56], "O68": [10.76, 0.66, 7.14], "O69": [9.81, 3.57, 1.67], "O70": [7.58, 7.0, 8.19], "O71": [0.48, 10.29, 8.99], "Zr73": [11.07, 9.24, 7.25], "Zr74": [3.26, 7.93, 6.97], "Zr77": [8.52, 4.11, 8.18], "Zr78": [0.25, 6.54, 9.02], "Zr80": [7.44, 0.91, 10.17], "Zr81": [8.5, 7.77, 9.94], "Zr82": [1.51, 1.3, 1.67], "Zr83": [8.53, 4.27, 0.28], "Zr84": [10.73, 4.47, 3.21], "Zr85": [11.16, 1.32, 9.54], "Zr88": [5.77, 1.72, 2.28], "Zr91": [1.27, 9.48, 3.82], "Zr92": [1.98, 9.41, 9.95], "Zr93": [7.65, 5.96, 3.61], "Zr94": [2.43, 3.96, 7.67], "Zr95": [8.97, 9.67, 4.37], "Zr97": [5.48, 6.25, 1.16], "Zr98": [2.82, 6.52, 3.51], "Zr101": [9.41, 1.6, 2.23], "Zr102": [6.98, 8.46, 6.9], "Zr103": [3.9, 2.18, 10.68], "Zr104": [10.75, 7.4, 1.73], "Zr105": [8.59, 0.78, 7.19], "Zr106": [4.88, 10.08, 8.71], "S108": [11.17, 5.77, 6.13]}}, {"charge": "0", "unpaired_electrons": 0, "carriers": "on or beside the defect", "lowest_of_the_charges_tried_at_fermi_levels": "above 2.49 eV and below 3.40 eV", "formation_energy_in_r2scan_ev": 8.8, "bonds_of_the_added_S": "O at 1.53, O at 1.55, O at 1.56 Å", "other_minima": [{"uncorrected_energy_over_this_in_hse06_ev": 0.22, "unpaired_electrons": 0}], "unpaired_electrons_tried_in_either_method": [0, 2], "starts": {"HSE06": 2, "r²SCAN": 43}, "largest_force_ev_per_angstrom": 0.024, "relaxed_positions_of_atoms_that_moved_over_0.15_angstrom": {"O1": [5.16, 7.99, 8.14], "O18": [6.74, 10.24, 7.88], "O21": [1.13, 7.91, 10.64], "O24": [4.34, 9.25, 5.94], "O30": [5.51, 6.35, 3.4], "O34": [9.85, 8.23, 8.8], "O35": [1.53, 7.7, 5.14], "O36": [2.91, 9.42, 8.33], "O46": [1.1, 8.03, 7.59], "O49": [9.93, 6.32, 10.64], "O57": [8.72, 7.57, 5.4], "O61": [10.08, 5.4, 7.99], "O63": [4.48, 0.8, 7.13], "O64": [9.23, 4.76, 4.62], "O70": [7.57, 6.85, 8.27], "Zr74": [3.24, 7.75, 6.98], "Zr77": [8.56, 4.19, 8.29], "Zr98": [2.77, 6.58, 3.45], "Zr102": [7.33, 8.29, 6.89], "Zr106": [4.78, 9.99, 8.6], "S108": [11.71, 6.35, 5.68]}}, {"charge": "−1", "unpaired_electrons": 1, "carriers": "on or beside the defect", "lowest_of_the_charges_tried_at_fermi_levels": "above 3.40 eV", "formation_energy_in_r2scan_ev": 11.3, "correction_included_in_hse06_ev": 0.23, "bonds_of_the_added_S": "O at 1.54, O at 1.55 Å", "atoms_with_most_spin": [{"atom": "S108", "spin": 0.64}, {"atom": "O40", "spin": 0.14, "from_the_added_atom_angstrom": 1.6, "bonds": "S at 1.55, Zr at 2.21, Zr at 2.22 Å"}, {"atom": "O10", "spin": 0.12, "from_the_added_atom_angstrom": 1.5, "bonds": "S at 1.54, Zr at 2.20, Zr at 2.57 Å"}], "unpaired_electrons_tried_in_either_method": [1], "starts": {"HSE06": 1, "r²SCAN": 25}, "largest_force_ev_per_angstrom": 0.022, "relaxed_positions_of_atoms_that_moved_over_0.15_angstrom": {"O24": [4.36, 9.26, 5.96], "O28": [7.1, 5.09, 1.67], "O34": [9.78, 8.26, 8.78], "O35": [1.81, 8.08, 5.06], "O36": [2.92, 9.31, 8.3], "O41": [9.0, 8.39, 0.92], "O46": [0.97, 8.04, 7.55], "O49": [9.92, 6.34, 10.65], "O57": [8.75, 7.57, 5.42], "O61": [10.15, 5.38, 8.01], "O64": [9.21, 4.77, 4.57], "O65": [3.5, 8.64, 3.24], "Zr74": [2.95, 7.84, 6.71], "Zr84": [10.6, 4.44, 2.95], "Zr93": [7.84, 6.22, 4.07], "Zr94": [2.43, 4.0, 7.69], "Zr102": [7.35, 8.25, 6.96], "Zr106": [4.8, 9.92, 8.53], "S108": [11.32, 5.57, 5.86]}}]}